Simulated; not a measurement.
{"series": "Competing phases: rutile TiO₂ with n times 1 Si for Ti, in the lowest arrangement found, stress-free", "what_changes": "the share", "about": "These values are gathered from the members' own records, and the series may have further members that aren't given here. A pair of members is compared in the methods that have both. The methods disagree on it if two put it in opposite orders, each by more than any stated margin, and it's otherwise too close to tell if one is within that margin. Signs are counted likewise. A percentage is null where the mean size is within the margin. Agreement between methods doesn't show that they're right.", "quantities": [{"quantity": "the anatase phase's energy over the rutile one's, in meV per formula unit", "methods_and_checks": [{"for": ["n = 0"], "about": "DFT in VASP at 0 K, in small ordered cells, from structures that the learned potential PET-MAD proposed. Each functional has its own relaxations, but for HSE06, which is on the r²SCAN+rVV10 structures. Of the checks against measurements that bear on such cells, r²SCAN+rVV10 passed none and missed 1, as the members' records say. Every method here puts undoped anatase, brookite and α-PbO₂-type TiO₂ below rutile, though all three are measured to lie above it."}, {"for": ["n = 1 in 16 formula units, Ti₁₅SiO₃₂", "n = 1 in 8 formula units, Ti₇SiO₁₆"], "about": "DFT in VASP at 0 K, in small ordered cells, from structures that the learned potential PET-MAD proposed. Each functional has its own relaxations, but for HSE06, which is on the r²SCAN+rVV10 structures. Of the checks against measurements that bear on such cells, r²SCAN+rVV10 passed none and missed 1, as the members' records say. A doped cell is one arrangement in one shape of cell, either of which can decide the sign of a change. Every method here puts undoped anatase, brookite and α-PbO₂-type TiO₂ below rutile, though all three are measured to lie above it."}], "members": [{"member": "n = 0", "r²SCAN+rVV10": -4.3, "PBEsol": -62.8, "LDA": -34.6, "HSE06": -91.3}, {"member": "n = 1 in 16 formula units, Ti₁₅SiO₃₂", "r²SCAN+rVV10": 5.7, "PBEsol": -51.5, "LDA": -23.2, "HSE06": -80.5}, {"member": "n = 1 in 8 formula units, Ti₇SiO₁₆", "r²SCAN+rVV10": 5.3, "PBEsol": -50.8, "LDA": -23.5, "HSE06": -78.4}], "agreement": {"margin": 1.5, "all methods": {"on_each_member's_sign": {"agree": 1, "disagree": 2}, "on_each_pair's_order": {"agree": 2, "disagree": 0, "too_close_to_tell": 1}}, "PBEsol against r²SCAN+rVV10": {"on_each_member's_sign": {"agree": 1, "disagree": 2}, "on_each_pair's_order": {"agree": 2, "disagree": 0, "too_close_to_tell": 1}, "mean_difference": -57.3, "mean_absolute_difference_as_percent_of_the_mean_size": 1122.9, "mean_absolute_difference_in_changes_between_members_as_percent_of_their_mean_size": 24.0}, "LDA against r²SCAN+rVV10": {"on_each_member's_sign": {"agree": 1, "disagree": 2}, "on_each_pair's_order": {"agree": 2, "disagree": 0, "too_close_to_tell": 1}, "mean_difference": -29.3, "mean_absolute_difference_as_percent_of_the_mean_size": 575.2, "mean_absolute_difference_in_changes_between_members_as_percent_of_their_mean_size": 15.0}, "HSE06 against r²SCAN+rVV10": {"on_each_member's_sign": {"agree": 1, "disagree": 2}, "on_each_pair's_order": {"agree": 2, "disagree": 0, "too_close_to_tell": 1}, "mean_difference": -85.6, "mean_absolute_difference_as_percent_of_the_mean_size": 1679.1, "mean_absolute_difference_in_changes_between_members_as_percent_of_their_mean_size": 33.0}}}, {"quantity": "the brookite phase's energy over the rutile one's, in meV per formula unit", "methods_and_checks": [{"for": ["n = 0"], "about": "DFT in VASP at 0 K, in small ordered cells, from structures that the learned potential PET-MAD proposed. Each functional has its own relaxations, but for HSE06, which is on the r²SCAN+rVV10 structures. Of the checks against measurements that bear on such cells, r²SCAN+rVV10 passed none and missed 1, as the members' records say. Every method here puts undoped anatase, brookite and α-PbO₂-type TiO₂ below rutile, though all three are measured to lie above it."}, {"for": ["n = 1 in 16 formula units, Ti₁₅SiO₃₂", "n = 1 in 8 formula units, Ti₇SiO₁₆"], "about": "DFT in VASP at 0 K, in small ordered cells, from structures that the learned potential PET-MAD proposed. Each functional has its own relaxations, but for HSE06, which is on the r²SCAN+rVV10 structures. Of the checks against measurements that bear on such cells, r²SCAN+rVV10 passed none and missed 1, as the members' records say. A doped cell is one arrangement in one shape of cell, either of which can decide the sign of a change. Every method here puts undoped anatase, brookite and α-PbO₂-type TiO₂ below rutile, though all three are measured to lie above it."}], "members": [{"member": "n = 0", "r²SCAN+rVV10": -15.7, "PBEsol": -41.3, "LDA": -31.4, "HSE06": -40.8}, {"member": "n = 1 in 16 formula units, Ti₁₅SiO₃₂", "r²SCAN+rVV10": -10.1, "PBEsol": -34.5, "LDA": -25.4, "HSE06": -33.6}, {"member": "n = 1 in 8 formula units, Ti₇SiO₁₆", "r²SCAN+rVV10": -18.9, "PBEsol": -41.8, "LDA": -34.4, "HSE06": -40.8}], "agreement": {"margin": 1.5, "all methods": {"on_each_member's_sign": {"agree": 3, "disagree": 0}, "on_each_pair's_order": {"agree": 2, "disagree": 0, "too_close_to_tell": 1}}, "PBEsol against r²SCAN+rVV10": {"on_each_member's_sign": {"agree": 3, "disagree": 0}, "on_each_pair's_order": {"agree": 2, "disagree": 0, "too_close_to_tell": 1}, "mean_difference": -24.3, "mean_absolute_difference_as_percent_of_the_mean_size": 163.1, "mean_absolute_difference_in_changes_between_members_as_percent_of_their_mean_size": 30.7}, "LDA against r²SCAN+rVV10": {"on_each_member's_sign": {"agree": 3, "disagree": 0}, "on_each_pair's_order": {"agree": 3, "disagree": 0}, "mean_difference": -15.5, "mean_absolute_difference_as_percent_of_the_mean_size": 104.0, "mean_absolute_difference_in_changes_between_members_as_percent_of_their_mean_size": 4.5}, "HSE06 against r²SCAN+rVV10": {"on_each_member's_sign": {"agree": 3, "disagree": 0}, "on_each_pair's_order": {"agree": 2, "disagree": 0, "too_close_to_tell": 1}, "mean_difference": -23.5, "mean_absolute_difference_as_percent_of_the_mean_size": 157.7, "mean_absolute_difference_in_changes_between_members_as_percent_of_their_mean_size": 36.4}}}, {"quantity": "the α-PbO₂-type phase's energy over the rutile one's, in meV per formula unit", "methods_and_checks": [{"for": ["n = 0"], "about": "DFT in VASP at 0 K, in small ordered cells, from structures that the learned potential PET-MAD proposed. Each functional has its own relaxations, but for HSE06, which is on the r²SCAN+rVV10 structures. Of the checks against measurements that bear on such cells, r²SCAN+rVV10 passed none and missed 1, as the members' records say. Every method here puts undoped anatase, brookite and α-PbO₂-type TiO₂ below rutile, though all three are measured to lie above it."}, {"for": ["n = 1 in 16 formula units, Ti₁₅SiO₃₂", "n = 1 in 8 formula units, Ti₇SiO₁₆"], "about": "DFT in VASP at 0 K, in small ordered cells, from structures that the learned potential PET-MAD proposed. Each functional has its own relaxations, but for HSE06, which is on the r²SCAN+rVV10 structures. Of the checks against measurements that bear on such cells, r²SCAN+rVV10 passed none and missed 1, as the members' records say. A doped cell is one arrangement in one shape of cell, either of which can decide the sign of a change. Every method here puts undoped anatase, brookite and α-PbO₂-type TiO₂ below rutile, though all three are measured to lie above it."}], "members": [{"member": "n = 0", "r²SCAN+rVV10": -26.6, "PBEsol": -22.4, "LDA": -28.5, "HSE06": -6.2}, {"member": "n = 1 in 16 formula units, Ti₁₅SiO₃₂", "r²SCAN+rVV10": -20.1, "PBEsol": -15.6, "LDA": -23.3, "HSE06": 0.9}, {"member": "n = 1 in 8 formula units, Ti₇SiO₁₆", "r²SCAN+rVV10": -27.9, "PBEsol": -23.3, "LDA": -33.7, "HSE06": -5.0}], "agreement": {"margin": 1.5, "all methods": {"on_each_member's_sign": {"agree": 2, "disagree": 0, "too_close_to_tell": 1}, "on_each_pair's_order": {"agree": 2, "disagree": 0, "too_close_to_tell": 1}}, "PBEsol against r²SCAN+rVV10": {"on_each_member's_sign": {"agree": 3, "disagree": 0}, "on_each_pair's_order": {"agree": 2, "disagree": 0, "too_close_to_tell": 1}, "mean_difference": 4.43, "mean_absolute_difference_as_percent_of_the_mean_size": 17.8, "mean_absolute_difference_in_changes_between_members_as_percent_of_their_mean_size": 5.1}, "LDA against r²SCAN+rVV10": {"on_each_member's_sign": {"agree": 3, "disagree": 0}, "on_each_pair's_order": {"agree": 2, "disagree": 0, "too_close_to_tell": 1}, "mean_difference": -3.63, "mean_absolute_difference_as_percent_of_the_mean_size": 14.6, "mean_absolute_difference_in_changes_between_members_as_percent_of_their_mean_size": 50.0}, "HSE06 against r²SCAN+rVV10": {"on_each_member's_sign": {"agree": 2, "disagree": 0, "too_close_to_tell": 1}, "on_each_pair's_order": {"agree": 2, "disagree": 0, "too_close_to_tell": 1}, "mean_difference": 21.4, "mean_absolute_difference_as_percent_of_the_mean_size": 86.2, "mean_absolute_difference_in_changes_between_members_as_percent_of_their_mean_size": 32.1}}}]}